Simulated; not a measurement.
{"formula": "BaAgAmS3", "space_group": "C2/m", "property": "electric field gradients and quadrupole couplings", "method": {"name": "r²SCAN+rVV10", "program": "dft", "known_error": "In our tests on 74 crystals, none a known magnet or with a U, 83 quadrupole couplings lay typically 10% from the measured ones, but small ones can be far off, and in four salts with nearly degenerate d orbitals Fe's Mössbauer splittings were mostly 1.6 to 3 times too large."}, "notes": ["The gradients are for atoms at rest. Vzz is the tensor's principal value of largest size. A coupling is the size of eQVzz/h, for the isotope's tabulated quadrupole moment Q (Stone, IAEA, INDC(NDS)-0833, 2021). A site's number counts its element's sites in the structure's order.", "Spin–orbit coupling is left out, which can move the gradients at and beside Am. In our tests it moved some heavy elements' by next to nothing, and Bi's in Bi₂Se₃ by over half.", "The gradients are those of the magnetic state, whose order, uneven filling of the orbitals or slight distortion can give a site a gradient or an asymmetry that the structure's symmetry forbids. Where it makes a site's atoms differ, the largest is given. An NQR line leaves out the hyperfine field of that order, which would split it.", "The remaining notes are on the crystal's structure and ground state.", "Nearly all the compounds of Am from which the hull is built are copies of like elements' compounds, so a missing competing phase is likelier than usual.", "A partly filled 5f shell has several states in r²SCAN, and a calculation can end in one that is up to 0.1 eV per atom above the lowest, with another gap and another ranking of the magnetic orders. In our tests against measurement, r²SCAN bound trivalent americium too weakly, by about 0.8 eV for each Am atom, and tetravalent by 0.4. So it can make americium divalent where it really isn't.", "The ground state's moments on americium are the spins alone, without the orbital moments that spin–orbit coupling brings. In trivalent americium, the usual kind, the orbital moment cancels the spin, so americium may really have no moment.", "r²SCAN puts the filled 5f levels of americium too high and the empty ones too low, which can close a gap, and then makes its magnetic order unreliable.", "r²SCAN+rVV10 can give a metal moments that are too large, or that the real one lacks, and can choose the wrong order."], "caution": "Some of these results are doubtful; see the notes after them.", "structure": {"cell": {"a": 17.506, "b": 4.127, "c": 8.537, "beta": 104.11}, "sites": [["Ag", "4i", 0.0144, 0, 0.7051], ["Ba", "4i", 0.365, 0, 0.9328], ["Am", "4i", 0.3367, 0, 0.4183], ["S", "2a", 0, 0, 0], ["S", "2d", 0, 0.5, 0.5], ["S", "4i", 0.1731, 0, 0.3647], ["S", "4i", 0.1745, 0, 0.807]], "relaxed_in": "r²SCAN+rVV10", "starting_structure": "a guess, made by putting other elements into another crystal's structure, with its cell estimated from like compounds, by learned potentials and a fit to DFT's volumes"}, "values": {"sites": {"Ag": {"Vzz_1e21_V_per_m2": -5.42, "asymmetry": 0.15}, "Ba": {"Vzz_1e21_V_per_m2": 3.96, "asymmetry": 0.21, "isotope": "137Ba", "quadrupole_coupling_size_MHz": 22.6, "highest_NQR_line_MHz": 11.4}, "Am": {"Vzz_1e21_V_per_m2": null}, "S1": {"Vzz_1e21_V_per_m2": 10.1, "asymmetry": 0.02, "Vzz_axis": "along c (towards a neighbouring Ag)", "isotope": "33S", "quadrupole_coupling_size_MHz": 17.0, "highest_NQR_line_MHz": 8.5}, "S2": {"Vzz_1e21_V_per_m2": -5.86, "asymmetry": 0.09, "Vzz_axis": "towards a neighbouring Am", "isotope": "33S", "quadrupole_coupling_size_MHz": 9.84, "highest_NQR_line_MHz": 4.92}, "S3": {"Vzz_1e21_V_per_m2": 1.96, "asymmetry": 0.19, "Vzz_axis": "along a (towards a neighbouring Am)", "isotope": "33S", "quadrupole_coupling_size_MHz": 3.28, "highest_NQR_line_MHz": 1.65}, "S4": {"Vzz_1e21_V_per_m2": 3.7, "asymmetry": 0.16, "Vzz_axis": "towards a neighbouring Ag", "isotope": "33S", "quadrupole_coupling_size_MHz": 6.21, "highest_NQR_line_MHz": 3.12}}}, "ground_state": {"method": "r²SCAN+rVV10", "program": "dft", "energy_above_hull_meV_per_atom": 21, "magnetic_order": "ferromagnetic", "kind_of_order_is_decided_in_this_method": false}, "notes_on_the_results": {"notes": ["In 10²¹ V/m², Vzz comes out as −10.9 (asymmetry 0.56) at Am. That isn't given as a value, since the f shell may be partly filled, and this calculation can't be relied on for which of its orbitals are filled.", "By Löwdin's projections, S1's p orbital along the axis of Vzz holds 1.55 electrons, and the two across it 1.65 each on average; S2's p orbital along the axis of Vzz holds 1.59 electrons, and the two across it 1.59 each on average; S4's p orbital along the axis of Vzz holds 1.55 electrons, and the two across it 1.58 each on average. These counts move charge from anions to cations, so they compare only between sites with like neighbours, and to about 0.03 electron. In our tests an imbalance of under 0.2 electron followed the gradient poorly.", "At Ag and Ba, a coarser mesh of k-points may change the gradient by up to a quarter, or by 0.04 × 10²¹ V/m² where it is small.", "The remaining notes are on the crystal's structure and ground state.", "The crystal lies 21 meV per atom above another structure of this formula, one built by analogy with a form of BaNdAgS₃, in space group Cmcm.", "The magnetic order is undecided, since the lowest states are too close to rank with confidence.", "Spin–orbit coupling takes the ground state's density of states at the Fermi level from 0.36 to 0.44 per eV per atom."]}, "run_times": {"this_property": ["r²SCAN+rVV10 single point with electric field gradients, 2 runs (12 atoms, spin-polarised): 98 s (288 k-points) and 2.5 min (648 k-points) on 16 vCPUs (Intel Xeon).", "r²SCAN+rVV10 single point (12 atoms, 288 k-points, spin-polarised): 96 s on 16 vCPUs (Intel Xeon).", "Together these used 91 vCPU-minutes."]}}